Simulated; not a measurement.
{"formula": "NpGeBr6", "space_group": "C2/m", "property": "band gap", "method": {"name": "HSE06, without phonons or spin–orbit coupling", "program": "dft", "known_error": "We have no test on such magnets, and in our tests on four magnetic dioxides of actinides HSE06 missed the measured gap by 0.3 eV on average."}, "notes": ["Whether the gap is direct is judged in the zone of the magnetic cell, which is twice as large as the crystal's primitive cell and folds its bands.", "Spin–orbit coupling, which is left out, splits a partly filled f shell, and may change this gap markedly.", "The remaining notes are on the crystal's structure and ground state.", "A partly filled 5f shell has several states in r²SCAN, and a calculation can end in one that is up to 0.1 eV per atom above the lowest, with another gap and another ranking of the magnetic orders.", "The ground state's moments on neptunium are the spins alone, without the orbital moments that spin–orbit coupling brings. The real moments on neptunium, and their order, may be quite different, or they may vanish.", "r²SCAN puts the filled 5f levels of neptunium too high and the empty ones too low, so the real gap may be much wider than r²SCAN's, as it was by 1.5 to 2 eV in our tests of three dioxides.", "r²SCAN+rVV10 can choose the wrong magnetic order, or give one to a crystal that really has none."], "structure": {"cell": {"a": 6.865, "b": 11.579, "c": 6.859, "beta": 107.25}, "sites": [["Np", "2a", 0, 0, 0], ["Ge", "2d", 0, 0.5, 0.5], ["Br", "4i", 0.2509, 0, 0.7538], ["Br", "8j", 0.2478, 0.163, 0.2511]], "relaxed_in": "r²SCAN+rVV10", "starting_structure": "a calculated one from the Alexandria database"}, "values": {"band_gap_eV": 1.96, "gap_type": "indirect", "least_direct_gap_eV": 2.06, "band_gap_with_spin_orbit_eV": null}, "ground_state": {"method": "r²SCAN+rVV10", "program": "dft", "energy_above_hull_meV_per_atom": 83, "band_gap_eV": 1.14, "band_gap_with_spin_orbit_eV": 1.17, "magnetic_order": "antiferromagnetic"}, "notes_on_the_results": {"notes": ["HSE06 with spin–orbit coupling isn't set up here for magnets. The change that the coupling makes in r²SCAN+rVV10 would leave a gap of 2.00 eV, but what it does to this partly filled shell there needn't hold in HSE06."]}, "run_times": {"this_property": ["HSE06 single point with band energies (16 atoms, 18 k-points, bands at 5 k-points, spin-polarised): 10 min on 16 vCPUs (AMD EPYC).", "HSE06 single point with band energies (16 atoms, 18 k-points, bands at 5 k-points, spin-polarised): 4.7 min on 32 vCPUs (Intel Xeon).", "PBEsol+U single point, 2 runs (16 atoms, 9 k-points, spin-polarised): 19 s to 4.4 min each on 4 vCPUs (Intel Xeon).", "PBEsol+U search for the lowest filling of the orbitals (16 atoms, 9 k-points, spin-polarised, light settings): 8.1 min on 4 vCPUs (Intel Xeon).", "Together these used 6.1 vCPU-hours."]}}